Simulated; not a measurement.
{"formula": "La2ZnGa10", "space_group": "I4/mmm", "property": "optical response and colour of a metal", "method": {"name": "r²SCAN", "program": "dft", "known_error": "In our tests on 21 metals, its reflectance near 633 nm missed the measured one by 4 percentage points in the median, but by 19 to 28 in copper, TiN and AuAl₂, and in an earlier test by 38 in VN."}, "notes": ["The spectrum is that of independent particles, without local fields or spin–orbit coupling. The free electrons' damping isn't calculated, but taken as 0.1 eV. The transitions between bands are smeared by 0.1 eV, and their lifetimes, which would smooth peaks and dips, are left out.", "A reflectance is a flat surface's at normal incidence, and the colour is that of its mirror reflection in daylight. They and ε are means over polarisations. The film is free-standing and has that mean ε, and the sunlight is AM1.5G. The sphere is far smaller than the wavelength, and a value for a range is a mean over photon energy. The dip is the lowest clear local minimum from 390 to 750 nm, and its place is only rough.", "r²SCAN misplaces the f levels of La, so the transitions from or to them are unreliable.", "The lowest plasmon is taken as the first energy at which ε₁ rises through zero with an ε₂ under 2, or under 5 if that zero is sharp. The strongest peak of energy loss can lie far higher. Over 8 eV ε₁ often grazes zero, so the plasmon can be many eV wide, and another zero could have counted. Its energy hasn't been tested against measurement."], "values": {"unscreened_plasma_energy_of_free_electrons_eV": 4.95, "least_unscreened_plasma_energy_over_polarisations_eV": 2.0, "polarisation_of_plasmon_and_onset": "across c", "lowest_plasmon_eV": 13.43, "interband_onset_eV": null, "reflectance_percent": {"450 nm": 63, "550 nm": 64, "633 nm": 64, "650 nm": 65}, "permittivity_at_633_nm": {"ε1": -6.2, "ε2": 28}, "dip_in_reflectance": {"wavelength_nm": 440, "reflectance_percent": 63}, "interband_ε2": {"0.5 eV": 81, "0.75 eV": 51, "1 eV": 42, "1.25 eV": 39, "1.5 eV": 38, "2 eV": 28, "3 eV": 19, "5 eV": 6.5}, "plasmonic_quality_−ε1/ε2_at_633_nm": 0.22, "colour_CIELAB": {"L*": 84, "a*": 0, "b*": 0, "C*": 1}, "sunlight_absorbed_by_an_opaque_piece_percent": 32, "daylight_through_a_10_nm_film_percent": 15, "width_of_hyperbolic_range_eV": 0.0, "absorption_of_a_small_sphere_in_water_um2_per_um3": {"400 to 700 nm": 10, "700 to 1350 nm": 3.1}, "mean_interband_ε2_from_800_to_2500_nm": 47}, "structure": {"cell": {"a": 4.527, "c": 25.134}, "sites": [["La", "4e", 0, 0, 0.1469], ["Zn", "2a", 0, 0, 0], ["Ga", "4d", 0, 0.5, 0.25], ["Ga", "4e", 0, 0, 0.3011], ["Ga", "4e", 0, 0, 0.3986], ["Ga", "8g", 0, 0.5, 0.0515]], "relaxed_in": "r²SCAN", "starting_structure": "a guess, made by putting other elements into another crystal's structure, and relaxing or resizing it with learned potentials"}, "ground_state": {"method": "r²SCAN", "program": "dft", "energy_above_hull_meV_per_atom": 8, "magnetic_order": "none"}, "notes_on_the_results": {"notes": ["The free electrons' plasma energy is 4.95 eV (5.9 across c and 2.0 along c). The plasmon is given for light polarised across c, where the crystal conducts best. With the transitions between bands, the lowest plasmon lies at 13.43 eV, where that polarisation's ε₁ rises through zero and ε₂, with the free electrons' part, is 0.21.", "For light polarised across c, the ε₂ of the transitions between bands is already over 1 at 0.3 eV, the lowest energy that is looked at, so no onset is given. A clear window, in which it stays under 1 just above the plasmon, is looked for only where the plasmon lies under 5 eV.", "At 633 nm, by axis, ε is −11 + 26i across c and 4.0 + 33i along c. Depending on the polarisation, it reflects 67% across c and 60% along c, a contrast of 7 points.", "The absorption of a small sphere of it in water has no strong, clear peak between 0.5 and 5 eV, but rises to 68 μm² per μm³ by 5 eV. The sphere's plasmon needs ε₁ near −3.5 and a small ε₂.", "From 0.3 eV, the lowest energy that is looked at, to 2.33 eV, ε₁ is negative for one polarisation and positive for another. But to count as hyperbolic it has to be larger in size than ε₂ in both, and no such range is 0.05 eV wide. Within that stretch it comes nearest at 0.80 eV, where ε is −53 + 61i across c and 20 + 40i along c."]}, "run_times": {"this_property": ["r²SCAN single point with independent-particle optics (13 atoms, 256 k-points, 128-point k-mesh for the optics, 183 bands, k·p interpolation between the k-points): 2.5 min on 4 vCPUs (AMD EPYC)."]}}